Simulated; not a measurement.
{"formula": "CaMn2As2", "space_group": "I4/mmm", "property": "effective masses", "method": {"name": "r²SCAN without spin–orbit coupling or phonons, as the bare bands' conductivity masses, averaged over each edge's carriers at 300 K", "program": "The DFT code and BoltzTraP2 26.3.1", "known_error": "We have no test on magnets, whose masses depend strongly on the functional."}, "notes": ["A carrier's mass is the harmonic mean over directions.", "The distance to the next band is the least at one k-point, among the states within 0.1 eV of the edge.", "The moments are held in their order, which a real crystal may have lost at 300 K. Another order, even of nearly the same energy, can halve or double a heavy mass.", "Coordinates of k are in the reciprocal axes of the conventional cell.", "The remaining notes are on the crystal's structure and ground state.", "r²SCAN can choose the wrong magnetic order, or give one to a crystal that really has none."], "caution": "Some of these results are doubtful; see the notes after them.", "values": {"electron_mass_mₑ": 0.78, "electron_masses_by_direction_mₑ": {"in the ab plane": 1.1, "along c": 0.51}, "electron_density_of_states_mass_mₑ": 1.3, "effective_density_of_conduction_states_at_300_K_per_cm3": 3.9e+19, "conduction_bottom_at": "zone-boundary point k = (0.5, 0.5, 0)", "distance_to_the_next_conduction_band_of_its_spin_eV": 0.46, "hole_mass_mₑ": 0.82, "hole_masses_by_direction_mₑ": {"in the ab plane": 2.1, "along c": 0.37}, "hole_density_of_states_mass_mₑ": 2.4, "effective_density_of_valence_states_at_300_K_per_cm3": 9.1e+19, "valence_top_at": "near k = (0.07, 0.07, 0)", "distance_to_the_next_valence_band_of_its_spin_eV": 0.33}, "structure": {"cell": {"a": 4.005, "c": 12.754}, "sites": [["Ca", "2a", 0, 0, 0], ["Mn", "4d", 0, 0.5, 0.25], ["As", "4e", 0, 0, 0.3704]], "relaxed_in": "r²SCAN", "starting_structure": "a calculated one from the Alexandria database"}, "ground_state": {"method": "r²SCAN", "program": "dft", "energy_above_hull_meV_per_atom": 84, "magnetic_order": "antiferromagnetic"}, "notes_on_the_results": {"notes": ["HSE06 puts the valence top near k = (0.2, 0.2, 0), so the holes' masses may differ from these.", "The gap of these bands, 0.30 eV, is well under HSE06's, 0.71, but HSE06 can overstate the gaps of such compounds, so either may be the nearer.", "The real crystal may be a metal, without these band edges.", "The remaining notes are on the crystal's structure and ground state.", "The crystal lies 84 meV per atom above another structure of this formula, one from the Materials Project in space group P-3m1.", "Calculated moments can open a gap as narrow as this crystal's in one that is really a metal, as r²SCAN's do in TaSe₂, though a real gap may also be wider."]}, "run_times": {"this_property": ["r²SCAN single point with band energies, 2 runs (5 atoms, 400 k-points, spin-polarised): 12 s (bands at 1 k-point) and 15 s (bands at 60 k-points) on 4 vCPUs (AMD EPYC).", "r²SCAN single point with band energies, 5 runs (5 atoms, 400 k-points, spin-polarised): from 11 s (bands at 252 k-points) to 18 s (bands at 247 k-points) on 16 vCPUs (AMD EPYC), summing to 70 s.", "BoltzTraP2, band interpolation and Boltzmann transport (5 atoms, 10 bands, 731 irreducible k-points): 31 s on 4 vCPUs (AMD EPYC).", "Together these used 23 vCPU-minutes."]}}